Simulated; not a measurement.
{"formula": "PuMgBe2H8", "space_group": "P-3", "property": "electric field gradients and quadrupole couplings", "method": {"name": "r²SCAN", "program": "dft", "known_error": "In our tests on 74 crystals, none a known magnet or with a U, 83 quadrupole couplings lay typically 10% from the measured ones, but small ones can be far off, and in four salts with nearly degenerate d orbitals Fe's Mössbauer splittings were mostly 1.6 to 3 times too large."}, "notes": ["The gradients are for atoms at rest. Vzz is the tensor's principal value of largest size. A coupling is the size of eQVzz/h, for the isotope's tabulated quadrupole moment Q (Stone, IAEA, INDC(NDS)-0833, 2021). A site's number counts its element's sites in the structure's order.", "Spin–orbit coupling is left out, which can move the gradients at and beside Pu. In our tests it moved some heavy elements' by next to nothing, and Bi's in Bi₂Se₃ by over half.", "Our tests had no ²H.", "The remaining notes are on the crystal's structure and ground state.", "A partly filled 5f shell has several states in r²SCAN, and a calculation can end in one that is up to 0.1 eV per atom above the lowest, with another gap and another ranking of the magnetic orders. In our tests, r²SCAN's volumes for metals with moments on plutonium ran from 6% too small to 10% too large.", "The ground state's moments on plutonium are the spins alone, without the orbital moments that spin–orbit coupling brings. The real moments on plutonium, and their order, may be quite different, and in many such metals they vanish.", "DFT can miss strong correlation in the 5f bands of plutonium, so the real states at the Fermi level may be quite different.", "r²SCAN can give a metal moments that are too large, or that the real one lacks, and can choose the wrong order."], "caution": "Some of these results are doubtful; see the notes after them.", "values": {"sites": {"Pu": {"Vzz_1e21_V_per_m2": null}, "Mg": {"Vzz_1e21_V_per_m2": -1.35, "asymmetry": 0.1, "Vzz_axis": "along c", "isotope": "25Mg", "quadrupole_coupling_size_MHz": 6.48, "highest_NQR_line_MHz": 1.94}, "Be": {"Vzz_1e21_V_per_m2": 0.07, "asymmetry": 0.42, "isotope": "9Be", "quadrupole_coupling_size_MHz": 0.084, "highest_NQR_line_MHz": 0.043}, "H1": {"Vzz_1e21_V_per_m2": 0.65, "asymmetry": 0.05, "isotope": "2H", "quadrupole_coupling_size_MHz": 0.045, "highest_NQR_line_MHz": 0.034}, "H2": {"Vzz_1e21_V_per_m2": 1.06, "asymmetry": 0.21, "isotope": "2H", "quadrupole_coupling_size_MHz": 0.074, "highest_NQR_line_MHz": 0.059}}}, "structure": {"cell": {"a": 4.413, "c": 6.697}, "sites": [["Pu", "1a", 0, 0, 0], ["Mg", "1b", 0, 0, 0.5], ["Be", "2d", "1/3", "2/3", 0.2491], ["H", "2d", "1/3", "2/3", 0.0328], ["H", "6g", 0.0472, 0.3359, 0.3047]], "relaxed_in": "r²SCAN", "starting_structure": "a calculated one from the Alexandria database"}, "ground_state": {"method": "r²SCAN", "program": "dft", "energy_above_hull_meV_per_atom": 44, "magnetic_order": "ferromagnetic", "kind_of_order_is_decided_in_this_method": false}, "notes_on_the_results": {"notes": ["In 10²¹ V/m², Vzz comes out as +6.38 (asymmetry 0.69) at Pu. That isn't given as a value, since the f shell may be partly filled, and this calculation can't be relied on for which of its orbitals are filled.", "At Be, H1 and H2, a coarser mesh of k-points may change the gradient by up to a quarter, or by 0.04 × 10²¹ V/m² where it is small.", "The gradients are those of the magnetic state, whose order, uneven filling of the orbitals or slight distortion can give a site a gradient or an asymmetry that the structure's symmetry forbids. Where it makes a site's atoms differ, the largest is given. Vzz runs from +1.00 to +1.06 at H2. An NQR line leaves out the hyperfine field of that order, which would split it.", "The remaining notes are on the crystal's structure and ground state.", "The magnetic order is undecided, since an order that lay near or below parallel spins in rougher runs has no final run on this structure.", "A distortion to a lower symmetry strains the crystal by up to 0.3% and shifts atoms by up to 0.02 Å, which is averaged out in the structure that is given.", "The ground state's bands, in r²SCAN, touch or overlap only slightly, and that functional can close a real gap.", "Spin–orbit coupling takes the ground state's density of states at the Fermi level from 0.05 to 0.13 per eV per atom."]}, "run_times": {"this_property": ["r²SCAN single point with electric field gradients, 2 runs (24 atoms, spin-polarised): 3.0 min (396 k-points) and 7.0 min (960 k-points) on 16 vCPUs (Intel Xeon)."]}}